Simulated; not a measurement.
{"material": "Pnma NiSi(001) on P2₁/c MoO₂(10-1)", "family": "joints between two conductors", "design": {"substrate": "MoO2", "film": "NiSi", "fit": 1}, "method": "One abrupt interface between two stoichiometric slabs in vacuum, at 0 K, with the film strained to the substrate. Indices are on the axes of each space group's standard setting. Each crystal was relaxed beforehand in r²SCAN+rVV10 in VASP. The learned potential PET-MAD ranked its faces and endings, and with D3 chose the arrangement, and but for magnetic metals and some other magnets set the film's thinning and inner displacements and each slab's far face, which DFT holds as they are. r²SCAN+rVV10 in our DFT code (PAW, 480 eV, dipole correction) relaxed up to 6 Å on each side of the interface, and the same atoms of each slab alone, for up to three pairs of endings. The values are those of the pair with the highest work of separation less the cost of its two cuts, which is the potential's less what the bare slabs gain in DFT.", "check_against_measurements": {"summary": "The works were compared with published values for 30 pairs. The 6 pairs of solid elements, whose values rest on estimated surface energies, were 0.27 J/m² off (root mean square), but the 24 of a metal on a carbide, nitride or boride, mostly measured as liquid drops and then raised by 28% (the median by which the solid metals' calculated surface energies exceed their liquids' measured surface tensions), were 1.3 J/m² too high on average, and their differences hardly beat predicting none (1.15 against 1.26 J/m²). The work functions of 41 faces, nearly all of elements, were 0.31 eV off, and 0.11 eV too low on average. Works between other compounds, and the distance, are unchecked. About a fifth of the library was added after this comparison: most of its magnets, ordered alloys and semimetals, every crystal of over 24 atoms, and those with Pr, Nd or a noble gas.", "properties": {"work of separation": {"bar": "missed, with an error in a change of 1.18 J/m², against a bar of 0.45 and 1.44 for predicting no change", "least_change_taken_as_resolved": "1.45 J/m²"}, "contact potential": {"bar": "missed, with an error in a change of 0.41 eV, against a bar of 0.30 and 0.82 for predicting no change", "least_change_taken_as_resolved": "0.45 eV"}}}, "warnings": ["MoO₂ is taken to have no magnetic order, and so has no spin here, whether or not r²SCAN would give it a moment.", "Nothing tests how far the two crystals would react in time, or whether this interface could be grown. Other faces, endings or oxygen contents can give very different values."], "caution": "Some of these results are doubtful; see the notes after them.", "substrate": {"formula": "MoO2", "space_group": "P2_1/c", "lattice_lengths_A": [5.534, 4.865, 5.636], "face": "(10-1)", "cells_in_the_ending": 1, "outer_planes_before_relaxing": "O₂, Mo₂ at 1.1 Å, O₂ at 2.2 Å, O₂ at 2.5 Å (the cut goes through a plane of O₃, and leaves it partly filled, with O₂)", "on_the_relaxed_bare_face": "each element's outermost atom lies at a depth of 0.0 Å for O and 1.2 Å for Mo", "bare_work_function_eV": 4.81}, "film": {"formula": "NiSi", "space_group": "Pnma", "lattice_lengths_A": [5.109, 3.329, 5.567], "face": "(001)", "cells_in_the_ending": 1, "outer_planes_before_relaxing": "Si, Ni at 0.6 Å, Ni at 1.3 Å, Si at 1.9 Å", "on_the_relaxed_bare_face": "each element's outermost atom lies at a depth of 0.0 Å for Si and 0.7 Å for Ni", "note": "The lattice lengths are the unstrained crystal's, and the bare levels the strained film's.", "bare_work_function_eV": 4.6}, "fit": "5 cells of NiSi(001) on 3 of MoO₂(10-1), with [100] along [010], in 81.3 Å² and 190 atoms; the film is strained by +0.4% and −4.8% in the plane and +2.6% along its normal", "values": {"work_of_separation_J_per_m2": 2.37, "shortest_distance_across_A": 1.66, "contact_potential_eV": -0.21}, "standard_errors": {}, "definitions": {"work_of_separation_J_per_m2": "The energy to part the interface into two relaxed slabs, with the film still strained.", "shortest_distance_across_A": "The shortest distance between an atom of the substrate and one of the film.", "contact_potential_eV": "The film's work function less the substrate's, on the bare faces that join."}, "search": ["the learned potential PET-MAD, with D3's dispersion, relaxed 32 placings, and has a work of separation of 2.05 J/m² for this one", "MoO₂ ends, before relaxing and in one cell of its face, in O₂, Mo₂ at 1.1 Å, O₂ at 2.2 Å, O₂ at 2.5 Å (the cut goes through a plane of O₃, and leaves it partly filled, with O₂)", "NiSi ends, before relaxing and in one cell of its face, in Si, Ni at 0.6 Å, Ni at 1.3 Å, Si at 1.9 Å"], "other_endings": [], "bonding": "shortest distance across 1.66 Å (Si–O, the film's atom first); contacts within 1.17 times their covalent radii and 0.7 Å of both atoms' shortest: Si–O 6.2 per nm² at 1.66–1.69 Å, Ni–O 1.2 per nm² at 1.98 Å, Ni–Mo 4.9 per nm² at 2.69–2.86 Å", "structure": {"cell_A": [[4.865, 0.0, 0.0], [0.0, 16.706, 0.0], [0.0, 0.0, 40.32]], "symbols": "O O Mo Mo O O O O Mo Mo O O O O Mo Mo O O O O Mo Mo O O O O Mo Mo O O O O Mo Mo O O O O Mo Mo O O O O Mo Mo O O O O Mo Mo O O O O Mo Mo O O O O Mo Mo O O O O Mo Mo O O O O Mo Mo O O O O Mo Mo O O O O Mo Mo O O Si Ni Ni Si Si Ni Ni Si Si Ni Ni Si Si Ni Ni Si Si Ni Ni Si Si Ni Ni Si Si Ni Ni Si Si Ni Ni Si Si Ni Ni Si Si Ni Ni Si Si Ni Ni Si Si Ni Ni Si Si Ni Ni Si Si Ni Ni Si Si Ni Ni Si Si Ni Ni Si Si Ni Ni Si Si Ni Ni Si Si Ni Ni Si Si Ni Ni Si Si Ni Ni Si Si Ni Ni Si Si Ni Ni Si Si Ni Ni Si Si Ni Ni Si", "substrate_atoms": 90, "positions_from_the_learned_potential_A": [[2.5, 3.88, 7.16], [3.0, 1.2, 7.46], [2.45, 5.24, 8.48], [2.5, 2.65, 8.62], [1.34, 1.17, 9.35], [1.3, 3.98, 9.51], [3.79, 5.32, 9.78], [3.87, 2.63, 9.9], [0.01, 1.04, 10.89], [4.82, 4.14, 11.01], [0.97, 2.56, 11.86], [1.08, 5.42, 12.02], [3.49, 1.2, 12.2], [3.4, 4.05, 12.36], [2.39, 2.47, 13.26], [2.47, 0.0, 13.43], [1.44, 4.0, 14.25], [1.32, 1.28, 14.44], [3.75, 2.61, 14.67], [3.87, 5.49, 14.8], [0.05, 3.9, 15.66], [4.82, 1.43, 15.86], [1.13, 5.44, 16.58], [1.12, 2.75, 16.81], [3.58, 4.06, 17.1], [3.44, 1.36, 17.4], [2.41, 5.4, 18.01], [2.4, 2.95, 18.25], [1.15, 1.42, 18.96], [0.98, 4.38, 18.94], [2.5, 9.45, 7.16], [3.0, 6.76, 7.46], [2.45, 10.81, 8.48], [2.5, 8.21, 8.62], [1.34, 6.73, 9.35], [1.3, 9.55, 9.51], [3.79, 10.89, 9.78], [3.87, 8.2, 9.9], [0.01, 6.61, 10.89], [4.82, 9.7, 11.01], [0.97, 8.13, 11.86], [1.08, 10.99, 12.02], [3.49, 6.77, 12.2], [3.4, 9.62, 12.36], [2.39, 8.04, 13.26], [2.47, 5.57, 13.43], [1.44, 9.57, 14.25], [1.31, 6.85, 14.37], [3.76, 8.19, 14.67], [3.87, 11.06, 14.81], [0.08, 9.47, 15.67], [0.02, 7.01, 15.8], [1.05, 10.96, 16.66], [1.27, 8.24, 16.71], [3.62, 9.71, 17.1], [3.62, 6.89, 17.3], [2.35, 10.89, 18.09], [2.61, 8.45, 18.27], [1.8, 6.86, 19.21], [1.02, 9.42, 18.94], [2.5, 15.02, 7.16], [3.0, 12.33, 7.46], [2.45, 16.37, 8.48], [2.5, 13.78, 8.62], [1.34, 12.3, 9.35], [1.3, 15.12, 9.51], [3.79, 16.46, 9.78], [3.87, 13.77, 9.9], [0.01, 12.18, 10.89], [4.82, 15.27, 11.01], [0.97, 13.7, 11.86], [1.08, 16.56, 12.02], [3.49, 12.33, 12.2], [3.4, 15.19, 12.36], [2.39, 13.61, 13.26], [2.47, 11.14, 13.43], [1.42, 15.14, 14.29], [1.32, 12.42, 14.44], [3.74, 13.75, 14.69], [3.85, 16.63, 14.84], [0.02, 15.04, 15.71], [4.82, 12.57, 15.84], [0.99, 16.58, 16.71], [1.12, 13.82, 16.83], [3.51, 15.21, 17.17], [3.45, 12.45, 17.39], [2.32, 16.49, 18.17], [2.37, 14.02, 18.3], [1.13, 12.29, 18.95], [0.94, 15.26, 19.02], [2.27, 15.16, 33.16], [0.82, 13.49, 32.68], [3.22, 13.49, 32.04], [4.69, 15.16, 31.54], [1.59, 13.49, 30.51], [3.1, 15.16, 29.9], [0.65, 15.16, 29.28], [4.01, 13.49, 28.64], [2.26, 15.16, 27.71], [0.75, 13.49, 27.07], [3.18, 13.49, 26.43], [4.69, 15.16, 25.79], [1.58, 13.48, 24.87], [3.08, 15.15, 24.26], [0.67, 15.15, 23.66], [4.0, 13.48, 23.01], [2.35, 15.18, 22.02], [0.77, 13.67, 21.57], [3.29, 13.43, 20.74], [4.48, 15.2, 20.06], [2.27, 1.79, 33.16], [0.82, 0.12, 32.68], [3.22, 0.13, 32.04], [4.69, 1.8, 31.54], [1.59, 0.12, 30.51], [3.1, 1.79, 29.9], [0.65, 1.79, 29.28], [4.01, 0.12, 28.64], [2.26, 1.79, 27.71], [0.75, 0.12, 27.07], [3.18, 0.12, 26.43], [4.69, 1.79, 25.79], [1.58, 0.12, 24.87], [3.06, 1.82, 24.27], [0.64, 1.81, 23.66], [3.99, 0.13, 23.05], [2.19, 1.72, 22.06], [0.76, 16.67, 21.6], [3.28, 0.24, 20.76], [0.09, 1.65, 20.21], [2.27, 5.14, 33.16], [0.82, 3.47, 32.68], [3.22, 3.47, 32.04], [4.69, 5.14, 31.54], [1.59, 3.47, 30.51], [3.1, 5.14, 29.9], [0.65, 5.14, 29.28], [4.01, 3.47, 28.64], [2.26, 5.13, 27.71], [0.75, 3.46, 27.07], [3.18, 3.46, 26.43], [4.69, 5.14, 25.79], [1.6, 3.53, 24.83], [3.12, 5.23, 24.14], [0.69, 5.18, 23.55], [4.0, 3.47, 22.98], [2.29, 5.1, 21.89], [0.8, 3.43, 21.55], [3.31, 3.17, 20.73], [4.6, 4.84, 19.99], [2.27, 8.48, 33.16], [0.82, 6.81, 32.68], [3.22, 6.81, 32.04], [4.69, 8.48, 31.54], [1.59, 6.81, 30.51], [3.1, 8.48, 29.9], [0.65, 8.48, 29.28], [4.01, 6.81, 28.64], [2.26, 8.48, 27.71], [0.75, 6.8, 27.07], [3.18, 6.81, 26.43], [4.69, 8.48, 25.79], [1.57, 6.82, 24.87], [3.12, 8.4, 24.13], [0.68, 8.45, 23.55], [4.07, 6.81, 22.72], [2.29, 8.52, 21.89], [0.77, 6.83, 21.14], [3.28, 6.79, 20.49], [4.67, 8.77, 19.94], [2.27, 11.82, 33.16], [0.82, 10.15, 32.68], [3.22, 10.15, 32.04], [4.69, 11.82, 31.54], [1.59, 10.15, 30.51], [3.1, 11.82, 29.9], [0.65, 11.82, 29.28], [4.01, 10.15, 28.64], [2.26, 11.82, 27.71], [0.75, 10.15, 27.07], [3.18, 10.15, 26.43], [4.69, 11.82, 25.79], [1.6, 10.1, 24.84], [3.07, 11.8, 24.24], [0.65, 11.81, 23.64], [3.99, 10.15, 22.93], [2.19, 11.89, 22.0], [0.78, 10.18, 21.52], [3.28, 10.39, 20.64], [0.06, 11.98, 20.19]], "relaxed_positions_A": [[2.5, 3.88, 7.16], [3.0, 1.2, 7.46], [2.45, 5.24, 8.48], [2.5, 2.65, 8.62], [1.34, 1.17, 9.35], [1.3, 3.98, 9.51], [3.79, 5.32, 9.78], [3.87, 2.63, 9.9], [0.01, 1.04, 10.89], [4.82, 4.14, 11.01], [0.97, 2.56, 11.86], [1.08, 5.42, 12.02], [3.49, 1.2, 12.2], [3.4, 4.05, 12.36], [2.39, 2.47, 13.26], [2.47, 0.0, 13.43], [1.43, 3.99, 14.26], [1.32, 1.29, 14.45], [3.75, 2.63, 14.67], [3.88, 5.5, 14.81], [0.05, 3.91, 15.65], [4.82, 1.44, 15.87], [1.11, 5.45, 16.57], [1.15, 2.75, 16.78], [3.59, 4.07, 17.14], [3.43, 1.37, 17.39], [2.39, 5.39, 17.97], [2.4, 2.97, 18.26], [1.13, 1.47, 18.94], [0.95, 4.41, 18.93], [2.5, 9.45, 7.16], [3.0, 6.76, 7.46], [2.45, 10.81, 8.48], [2.5, 8.21, 8.62], [1.34, 6.73, 9.35], [1.3, 9.55, 9.51], [3.79, 10.89, 9.78], [3.87, 8.2, 9.9], [0.01, 6.61, 10.89], [4.82, 9.7, 11.01], [0.97, 8.13, 11.86], [1.08, 10.99, 12.02], [3.49, 6.77, 12.2], [3.4, 9.62, 12.36], [2.39, 8.04, 13.26], [2.47, 5.57, 13.43], [1.45, 9.56, 14.26], [1.32, 6.85, 14.38], [3.77, 8.21, 14.66], [3.88, 11.05, 14.81], [0.08, 9.48, 15.67], [0.01, 7.03, 15.79], [1.04, 10.96, 16.66], [1.27, 8.23, 16.73], [3.6, 9.7, 17.12], [3.61, 6.92, 17.27], [2.33, 10.89, 18.11], [2.55, 8.47, 18.18], [1.91, 6.84, 19.19], [0.99, 9.4, 18.97], [2.5, 15.02, 7.16], [3.0, 12.33, 7.46], [2.45, 16.37, 8.48], [2.5, 13.78, 8.62], [1.34, 12.3, 9.35], [1.3, 15.12, 9.51], [3.79, 16.46, 9.78], [3.87, 13.77, 9.9], [0.01, 12.18, 10.89], [4.82, 15.27, 11.01], [0.97, 13.7, 11.86], [1.08, 16.56, 12.02], [3.49, 12.33, 12.2], [3.4, 15.19, 12.36], [2.39, 13.61, 13.26], [2.47, 11.14, 13.43], [1.42, 15.13, 14.31], [1.32, 12.42, 14.45], [3.75, 13.77, 14.69], [3.86, 16.63, 14.85], [0.03, 15.05, 15.72], [4.81, 12.58, 15.86], [0.99, 16.6, 16.71], [1.13, 13.83, 16.83], [3.54, 15.22, 17.21], [3.43, 12.46, 17.37], [2.34, 16.49, 18.19], [2.38, 14.04, 18.3], [1.11, 12.29, 18.94], [0.95, 15.27, 19.04], [2.34, 15.2, 33.22], [0.89, 13.53, 32.74], [3.29, 13.53, 32.1], [4.77, 15.2, 31.59], [1.67, 13.53, 30.57], [3.17, 15.2, 29.96], [0.73, 15.2, 29.34], [4.09, 13.53, 28.7], [2.33, 15.2, 27.77], [0.82, 13.53, 27.13], [3.26, 13.53, 26.49], [4.76, 15.2, 25.85], [1.65, 13.53, 24.93], [3.17, 15.2, 24.3], [0.75, 15.2, 23.7], [4.08, 13.52, 23.03], [2.45, 15.22, 22.02], [0.82, 13.78, 21.57], [3.33, 13.44, 20.75], [4.47, 15.24, 20.05], [2.34, 1.84, 33.22], [0.89, 0.17, 32.74], [3.29, 0.17, 32.1], [4.77, 1.84, 31.59], [1.67, 0.17, 30.57], [3.17, 1.84, 29.96], [0.73, 1.84, 29.34], [4.09, 0.17, 28.7], [2.33, 1.84, 27.77], [0.82, 0.17, 27.13], [3.26, 0.17, 26.49], [4.76, 1.84, 25.85], [1.65, 0.16, 24.93], [3.15, 1.85, 24.33], [0.72, 1.83, 23.71], [4.07, 0.18, 23.05], [2.23, 1.74, 22.07], [0.81, 16.66, 21.59], [3.32, 0.3, 20.76], [0.16, 1.7, 20.26], [2.34, 5.18, 33.22], [0.89, 3.51, 32.74], [3.29, 3.51, 32.1], [4.77, 5.18, 31.59], [1.67, 3.51, 30.57], [3.17, 5.18, 29.96], [0.73, 5.18, 29.34], [4.09, 3.51, 28.7], [2.33, 5.18, 27.77], [0.82, 3.51, 27.13], [3.26, 3.51, 26.49], [4.76, 5.18, 25.85], [1.66, 3.55, 24.88], [3.18, 5.24, 24.23], [0.75, 5.23, 23.61], [4.07, 3.5, 23.04], [2.35, 5.13, 21.94], [0.85, 3.47, 21.63], [3.34, 3.26, 20.78], [4.75, 4.91, 20.13], [2.34, 8.52, 33.22], [0.89, 6.85, 32.74], [3.29, 6.85, 32.1], [4.77, 8.52, 31.59], [1.67, 6.85, 30.57], [3.17, 8.52, 29.96], [0.73, 8.52, 29.34], [4.09, 6.85, 28.7], [2.33, 8.52, 27.77], [0.82, 6.85, 27.13], [3.26, 6.85, 26.49], [4.76, 8.52, 25.85], [1.64, 6.85, 24.92], [3.18, 8.47, 24.23], [0.75, 8.48, 23.61], [4.09, 6.86, 22.83], [2.34, 8.56, 21.94], [0.81, 6.86, 21.28], [3.33, 6.84, 20.58], [4.77, 8.8, 20.1], [2.34, 11.86, 33.22], [0.89, 10.19, 32.74], [3.29, 10.19, 32.1], [4.77, 11.86, 31.59], [1.67, 10.19, 30.57], [3.17, 11.86, 29.96], [0.73, 11.86, 29.34], [4.09, 10.19, 28.7], [2.33, 11.86, 27.77], [0.82, 10.19, 27.13], [3.26, 10.19, 26.49], [4.76, 11.86, 25.85], [1.65, 10.15, 24.89], [3.15, 11.85, 24.31], [0.73, 11.87, 23.7], [4.05, 10.2, 23.02], [2.22, 11.97, 22.03], [0.84, 10.23, 21.63], [3.32, 10.42, 20.75], [0.15, 12.01, 20.27]], "largest_force_eV_per_A": 0.055}, "notes_on_the_results": {"warnings": ["Alone, the slab of MoO₂ has rearranged, moving an atom of O by 1.2 Å. Its bare levels are that slab's, and the work is measured against it."]}, "run_times": ["structure search with the learned potential PET-MAD and D3 (190 atoms): 462 s on 16 vCPUs (AMD EPYC).", "r²SCAN+rVV10 relaxation of a slab in our DFT code, 3 runs (90 to 190 atoms): 209 to 1,593 s each on 16 vCPUs (Intel Xeon).", "r²SCAN+rVV10 single point of a slab in our DFT code, 3 runs (90 to 190 atoms): 126 to 709 s each on 16 vCPUs (Intel Xeon)."]}